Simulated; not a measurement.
{"step": "C2H2* → 2 CH*", "covered_by": "Al(CH3)*, 7 in the cell, or 7.7 a nm²", "face": "CoAl(110)", "about": "Part of a network of reactions for the thermal atomic layer deposition of CoAl on itself. The slab was cut from the crystal at rev-vdW-DF2's lattice (a = 2.839 Å), and is 6.2 Å thick, with its lowest 50% of atoms held and Al and Co outermost. It's the face that NiAl and RhAl have lowest in rev-vdW-DF2, and its surface energy is 5% above that of CoAl's own lowest, (210), at the middle of the film's range of chemical potentials. In rev-vdW-DF2's tests of this slab with Cl, CO and an adatom, a finer k-mesh than the energies' moved an energy of adsorption by up to 0.02 eV (0.8%), a wider cell (where the site was the same) by 0.006 eV (0.3%), and more held layers by 0.04 eV (1.9%), where the percentages are of those energies' mean size. The clean slab has no moment in rev-vdW-DF2, but r²SCAN+rVV10 has a magnetic state that is 41 meV an atom lower, which isn't used.", "method": "Plane-wave PAW DFT in our DFT code. rev-vdW-DF2 made the structures and vibrations, from starts that learned potentials proposed, and r²SCAN+rVV10, optB88-vdW and RPBE are single points on those structures. optB88-vdW is close kin to rev-vdW-DF2, so their agreement shows little. RPBE has no dispersion, so it binds large fragments too weakly, to the slab and to each other. A star marks what is adsorbed. Energies are electronic, with no zero-point energy unless they say so. PET-MAD ran with D3 dispersion. The slab is Al32Co32, with its lowest 32 atoms held, in a cell of 0.91 nm² by 25 Å, with a dipole correction. Its k-mesh is 2×2 shifted for structures and 3×3 shifted for energies, which are extrapolated from a Gaussian smearing of 0.2 eV. Each energy had a search for lower electronic states. rev-vdW-DF2's also tested for a magnet, and the other methods have spin only where it found one. In a bond or a structure the slab's atoms are marked (s) and the layer's (l), and z is from the slab's highest atom under the layer alone. Atoms count as bonded within 1.22 times the sum of their covalent radii plus 0.1 Å, and hollows of different stacking aren't told apart. Wavenumbers are with the slab held still, so by the reduced mass the stretch of a bond to one of its atoms is too low, by up to about half where that atom is much the lighter. The layer is held still too, so the stretch of a heavy atom's bond to one of its light atoms can be several times too low. The layer's copies are spectators, and whatever the equation names is added to them. Every structure has that same count, which stay whole on the slab but are arranged anew, and its energy is taken against the layer alone, as its own search arranged it, which needn't be the lowest way. What is added can squeeze the spectators into the rest of a small cell, which can cost more than on a wide face at this coverage. Only a metal atom that is added, bare or in a complex, may bond to spectators, and not if one of its ligands is their like. Any other bond to one counts as another species, and so as another step. Whether such a layer would form, or last at a process's temperature, isn't tested here. Each reactant and product is at its lowest found, in a cell of its own with the whole layer.", "the_layer_alone_in_rev-vdW-DF2": {"copies_by_their_bonds": {"Al to 2 Al and 2 Co": 7}, "contacts_of_bonding_length_between_copies": {"Al–Al": 6}}, "search": "The learned potential PET-MAD began 36 scans and 80 guesses with the bonds half made, tried tops in 64 further arrangements of the spectators, and refined the lowest.", "known_errors": ["Against 15 barriers of small molecules on Ru, Rh, Ir and NiAl, derived from measurements (three are those of functionals that match molecular beams, one of them RPBE), the mean absolute error was 0.41 eV (46% of the mean size) in rev-vdW-DF2, 0.50 (55%) in r²SCAN+rVV10, 0.35 (39%) in optB88-vdW and 0.16 (18%) in RPBE. On average rev-vdW-DF2 put the 7 from the gas 0.56 eV (77%) too low, the 5 splittings on the surface 0.29 eV (31%) too low and the 3 recombinations 0.28 eV (22%) too high. In rev-vdW-DF2, 29 differences between them of over 0.2 eV (0.87 on average) were 58% off, and 86% had the right sign. So rev-vdW-DF2 missed our pass mark (0.2 eV and 25%, with differences under 50% off and 85% right in sign). RPBE met it. Trends between faces are barely tested. No measured case had a halogen, a precursor or a large ligand, or was on Mo or a silicide.", "That check is of clean faces. Among spectators only two values were checked, water's binding among O on Ru and CO's barrier to burning among O on Rh (with 0.44 of a layer, against the measured 0.5), and the mean absolute error was 0.18 eV (20% of the mean size) in rev-vdW-DF2, 0.33 (37%) in r²SCAN+rVV10, 0.18 (21%) in optB88-vdW and 0.27 (30%) in RPBE. These are too few for a pass.", "A lower arrangement may exist. A fragment that is no step's reactant has seldom had such a start.", "Of 161 random states and tops on covered faces, a search twice as long from another seed found one lower by over 0.1 eV for 29 (18%), by 1.12 eV at most, and only a higher one for 25. It found one for 1 of the 2 that had none.", "In 14 random cases with no spin in the narrower cells, VASP's r²SCAN+rVV10 gave the saddles' heights over their two ends within 0.008 eV of this program's on average (1.0% of their mean size), and 0.04 eV at worst."], "outcome": "Its barrier is unknown, which doesn't show that the step is slow. The search with the potential found no path from these reactants to these products. That may mean that the layer leaves it no room or reacts with it, or only that the search failed.", "reaction_energy_eV": {"covered": {"rev-vdW-DF2": 0.46, "r²SCAN+rVV10": 0.49, "optB88-vdW": 0.49, "RPBE": 0.1, "range": "0.39 eV, 101% of their mean size (0.03 eV without RPBE)", "signs": "agree"}, "clean": {"rev-vdW-DF2": 0.31, "r²SCAN+rVV10": 0.37, "optB88-vdW": 0.34, "RPBE": 0.26}}, "doubts": ["Some of these results are doubtful; see the notes after them."], "notes_on_the_results": {"doubts": ["CH* has a moment, but r²SCAN+rVV10 would make the whole slab a magnet. So that method ran without spin, and its energy includes rev-vdW-DF2's change with spin, of -0.03 eV.", "CH* has a moment in RPBE that differs from rev-vdW-DF2's by over 2 μB, so that energy may include the slab's own magnetism."]}, "run_times": ["a search for a fragment's layers with the learned potential PET-MAD (119 atoms): 3,109 s on 16 vCPUs (AMD EPYC).", "anneals by molecular dynamics, and relaxations with a learned potential, and not DFT (99 atoms): 102 s on one shared H100.", "relaxations with a learned potential, and not DFT (99 atoms): 2 s on one shared H100.", "rev-vdW-DF2 relaxation of a slab in our DFT code, 3 runs (99 atoms): 83 to 166 s each on 16 vCPUs (AMD EPYC).", "rev-vdW-DF2 single point on a slab in our DFT code, with a search for lower electronic states (99 atoms): 713 s on 16 vCPUs (AMD EPYC).", "a search for a fragment's poses with the learned potential PET-MAD (68 atoms): 142 s on 16 vCPUs (AMD EPYC).", "a search for a step's saddles with the learned potential PET-MAD, 2 runs (68 to 103 atoms): 639 to 741 s each on 16 vCPUs (AMD EPYC).", "a search for a fragment's poses among spectators with the learned potential PET-MAD (103 atoms): 461 s on 16 vCPUs (Intel Xeon)."]}